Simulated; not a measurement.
{"case": "P in place of Si at the interface of PdSi(001) on Si(111)", "method": "The results below are calculated by density functional theory, and not measured. Each follows the name of its functional. The learned potential PET-MAD relaxed 263 starting structures. From its lowest, undistorted sites and displacements of the best, r²SCAN in our DFT code (PAW, 500 eV, Gaussian smearing of 0.1 eV) relaxed 31 to 0.02 eV/Å on a shifted 3×2 k-mesh, and gave the listed sites' values on 6×4. The slab has a dipole correction. Its two ends are held, at the distance that PET-MAD's relaxation or else the clean cell gave, unless r²SCAN's stress across it was over 0.3 GPa and so reset that. HSE06, also in our DFT code, ran on the whole cell at r²SCAN's structures. Its value is its difference from r²SCAN on 3×2, added to r²SCAN's. Taking that on 2×1 instead moves the energies and shifts that are given by up to 0.04 eV. For 5 of HSE06's sites our DFT code warned that a state with a gap or unpaired electrons might lie lower, which wasn't pursued. Band edges are the bulk crystal's in the same functional, placed in the cell by the potential at its atoms. For the lower density, only each region's lowest site, and any undistorted rival of a distorted one, were relaxed again by r²SCAN in a wider cell, with spin where they had it and values on 3×3. The meshes leave a change of under about 0.03 eV between the densities unresolved. A site has spin only where a moment is given. Nothing has spin–orbit coupling.", "check_against_measurements": "This method failed its check against measurements: r²SCAN missed 14 segregation and partition energies at silicides and germanides by 0.46 eV (root mean square), against 0.28 eV for guessing zero, though nearly all of those rest on one study each and about half weren't at equilibrium. Its shifts at the lowest site missed 22 measured changes in the effective barrier, mostly at unknown densities of dopant, by 0.26 eV, against 0.29 eV for guessing no change, and had the right sign for only 11 of the 15 that were 0.1 eV or more. No measurement tested the segregation energy from the semiconductor's interior, which site is lowest, the barriers themselves, or any value in HSE06 or at the lower density.", "numerical_checks": "In 24 cases at contacts, r²SCAN single points in VASP came within 0.08 eV of our DFT code's for one segregation energy each and any shift, and a finer k-mesh moved those by up to 0.04 eV. A longer search found no lower site for that energy but for a form of Se in Si that only a dense sheet can take. A slab thinner by a fifth moved four dopants' energies at one contact by up to 0.07 eV from the semiconductor's interior and 0.13 eV from the metal's.", "limits": "This is one ordered interface at 0 K, with one dopant atom in each cell. It has no steps, dislocations, vacancies, clusters or second phases, which can dominate a real sample, and nothing tests whether so much of the dopant would dissolve.", "interface": "Calculated figures here are r²SCAN's, unless another method is named. PdSi (MnP type, space group Pnma, with a = 5.58, b = 3.45 and c = 6.13 Å before straining) is laid with its (001) face on Si(111), and its [1 0 0] direction along the semiconductor's [1 −1 0]. The semiconductor has r²SCAN's own lattice, and the contact is strained to fit it, by +3.5% along that direction and −3.4% across it. This orientation was picked because it fits a small cell, and needn't be the one in which a real film grows. The Si ends in a plane of 6 Si. The next plane has 6 Si, and the one over it 4 Pd. At the interface, 2 Si lie off the contact's own sites, and are counted with it. The bonds from the semiconductor to the contact, up to 1.2 times the sum of the covalent radii, are 6 Si–Si of 2.33 to 2.38 Å. The slab has 29 Å of the semiconductor under 16 Å of the contact. The contact's far face is held on the strained crystal's sites, and is bare. Hydrogen closes every bond of the semiconductor's far face. The learned potential PET-MAD searched over where each crystal ends and how the two lie, with single atoms of Pd and Si added or removed, and r²SCAN relaxed 9 of its lowest structures. The lowest of those was taken. Short anneals with that potential then found no lower arrangement of the same atoms. The search may have missed a lower structure, and kept only abrupt ones, so any mixing or further reaction of the two crystals is left out. The structure wasn't compared with a measured one.", "definitions": "The segregation energy is that of the cell with P on the lowest site found at the interface, less that with it on the lowest found in one side's interior, both in place of Si. It is negative where the dopant prefers the interface, which reaches from about 4.6 Å under the boundary to 4.0 Å over it. The boundary is the height at which Si, below, meets PdSi. The energies in sites count from that lowest site at the interface. Every cell is neutral and has one dopant, so in an interior too the dopants form a sheet. Its carriers can pass to the other side, 1 to 2 nm away, so that reference isn't a bulk crystal's at a set Fermi level. The shift is the doped cell's barrier for electrons less the clean cell's, from the electrostatic potential at the deep atoms of each side, so that it includes any band bending in the first 1 to 2 nm. The barrier for holes changes by as much the other way. A barrier lies between the Fermi level and a band edge of bulk Si, and is negative where the Fermi level is in that band. P was also tried in place of Pd or as an interstitial, with DFT only where the potential put that near the lowest. Sites that replace different atoms are compared at the chemical potentials that the crystals Si and PdSi set.", "warnings": ["Some of these results are doubtful; see the notes after them."], "dopant_density_in_1e14_per_cm2": 1.3, "segregation_energy_eV": {"from the interior of Si": {"r2SCAN": -0.69, "HSE06": -0.71}, "from the interior of PdSi": {"r2SCAN": -0.97, "HSE06": -0.98}}, "electron_barrier_shift_eV": {"r2SCAN": 0.04, "HSE06": 0.05}, "lowest_site_at_the_interface": {"relaxed_in": "r2SCAN", "place": "the first atomic layer of PdSi", "sort": "in place of Si", "height_over_the_boundary_A": 0.7, "neighbours": "2 Si at 2.21 to 2.31 Å and 2 Pd at 2.43 to 2.44 Å", "replaces_atom": 107, "moved_off_that_site_A": 0.7, "largest_move_of_another_atom_A": 0.7}, "partition_energy_eV": {"inside PdSi less inside Si": {"r2SCAN": 0.28, "HSE06": 0.27}}, "barriers_eV": {"r2SCAN": {"clean": {"for electrons": 0.53, "for holes": 0.25}, "doped": {"for electrons": 0.57, "for holes": 0.21}}, "HSE06": {"clean": {"for electrons": 0.71, "for holes": 0.44}, "doped": {"for electrons": 0.76, "for holes": 0.39}}}, "at_a_lower_density_in_r2SCAN": {"dopant_density_in_1e14_per_cm2": 0.65, "segregation_energy_eV": {"from the interior of Si": -0.64, "from the interior of PdSi": -1.04}, "electron_barrier_shift_eV": 0.0, "neighbours_at_the_interface": "2 Si at 2.21 to 2.31 Å and 2 Pd at 2.44 Å"}, "sites": [{"relaxed_in": "r2SCAN", "place": "the interior of Si", "sort": "in place of Si", "height_over_the_boundary_A": -14.5, "neighbours": "4 Si at 2.34 to 2.35 Å", "replaces_atom": 52, "counts_as_the_interface": false, "energy_eV": {"r2SCAN": 0.69, "HSE06": 0.71}, "raises_the_upper_ends_levels_against_the_lowers_by_eV": {"r2SCAN": 0.58}}, {"relaxed_in": "r2SCAN", "place": "the sixth atomic layer of Si", "sort": "in place of Si", "height_over_the_boundary_A": -8.2, "neighbours": "4 Si at 2.34 to 2.35 Å", "replaces_atom": 83, "counts_as_the_interface": false, "energy_eV": {"r2SCAN": 0.57}, "raises_the_upper_ends_levels_against_the_lowers_by_eV": {"r2SCAN": 0.53}}, {"relaxed_in": "r2SCAN", "place": "the third atomic layer of Si", "sort": "in place of Si", "height_over_the_boundary_A": -4.3, "neighbours": "4 Si at 2.31 to 2.34 Å", "replaces_atom": 109, "counts_as_the_interface": true, "energy_eV": {"r2SCAN": 0.31, "HSE06": 0.24}, "electron_barrier_shift_eV": {"r2SCAN": -0.52, "HSE06": -0.68}}, {"relaxed_in": "r2SCAN", "place": "the second atomic layer of Si", "sort": "in place of Si", "height_over_the_boundary_A": -2.1, "neighbours": "4 Si at 2.29 to 2.36 Å", "replaces_atom": 110, "counts_as_the_interface": true, "energy_eV": {"r2SCAN": 0.1, "HSE06": 0.01}, "electron_barrier_shift_eV": {"r2SCAN": -0.39, "HSE06": -0.44}}, {"relaxed_in": "r2SCAN", "place": "the first atomic layer of Si", "sort": "in place of Si", "height_over_the_boundary_A": -1.2, "neighbours": "4 Si at 2.30 to 2.36 Å", "replaces_atom": 106, "counts_as_the_interface": true, "energy_eV": {"r2SCAN": 0.18}, "electron_barrier_shift_eV": {"r2SCAN": -0.25}}, {"relaxed_in": "r2SCAN", "place": "the first atomic layer of Si", "sort": "in place of Si", "height_over_the_boundary_A": -1.2, "neighbours": "4 Si at 2.31 to 2.35 Å", "replaces_atom": 121, "counts_as_the_interface": true, "energy_eV": {"r2SCAN": 0.1}, "electron_barrier_shift_eV": {"r2SCAN": -0.31}}, {"relaxed_in": "r2SCAN", "place": "the first atomic layer of PdSi", "sort": "in place of Si", "height_over_the_boundary_A": 0.7, "neighbours": "2 Si at 2.21 to 2.31 Å and 2 Pd at 2.43 to 2.44 Å", "replaces_atom": 107, "moved_off_that_site_A": 0.7, "largest_move_of_another_atom_A": 0.7, "counts_as_the_interface": true, "energy_eV": {"r2SCAN": 0.0, "HSE06": 0.0}, "electron_barrier_shift_eV": {"r2SCAN": 0.04, "HSE06": 0.05}}, {"relaxed_in": "r2SCAN", "place": "the interior of PdSi", "sort": "in place of Si", "height_over_the_boundary_A": 7.4, "neighbours": "6 Pd at 2.44 to 2.63 Å", "replaces_atom": 148, "counts_as_the_interface": false, "energy_eV": {"r2SCAN": 0.99}}, {"relaxed_in": "r2SCAN", "place": "the interior of PdSi", "sort": "in place of Si", "height_over_the_boundary_A": 9.7, "neighbours": "6 Pd at 2.45 to 2.65 Å", "replaces_atom": 182, "counts_as_the_interface": false, "energy_eV": {"r2SCAN": 0.97, "HSE06": 0.98}}], "change_in_an_electrons_potential_energy": {"about": "In r²SCAN, with the dopant on that lowest site: the median over the other atoms in slices of 4 Å, against the deep atoms of Si.", "height_over_the_boundary_A": [-30, -27, -23, -18, -14, -10, -6, -2, 2, 6, 10, 14, 17], "eV": [0.0, 0.0, 0.0, 0.0, 0.0, 0.0, 0.0, 0.0, 0.06, -0.02, -0.05, -0.04, -0.03]}, "structures": {"about": "Cartesian positions in Å, both relaxed in r²SCAN. The doped one has the lowest site at the interface, and began from PET-MAD's relaxed structure. Atoms count from 1.", "cell": [[0.0, 6.6678, 0.0], [-11.5489, 0.0, 0.0], [0.0, 0.0, 61.3548]], "boundary_z": 38.18, "held_atoms": [1, 2, 8, 9, 15, 16, 22, 23, 29, 30, 36, 37, 43, 44, 45, 46, 47, 48, 172, 173, 174, 176, 184, 185, 186, 188, 196, 197, 198, 200, 208, 209, 210, 212], "clean": ["Si -1.926 3.334 7.995", "Si -0.001 4.445 8.755", "Si -0.001 4.446 11.110", "Si -9.625 5.558 11.898", "Si -9.625 5.559 14.256", "Si -7.700 0.002 15.043", "Si -7.700 0.003 17.402", "Si -3.851 0.000 7.995", "Si -1.926 1.111 8.755", "Si -1.926 1.113 11.111", "Si -0.001 2.224 11.898", "Si -0.001 2.225 14.256", "Si -9.625 3.336 15.043", "Si -9.625 3.337 17.401", "Si -9.625 3.334 7.995", "Si -7.700 4.445 8.755", "Si -7.700 4.446 11.110", "Si -5.775 5.557 11.898", "Si -5.775 5.559 14.256", "Si -3.851 0.002 15.043", "Si -3.850 0.003 17.401", "Si -0.001 0.000 7.995", "Si -9.625 1.111 8.755", "Si -9.625 1.113 11.110", "Si -7.700 2.224 11.898", "Si -7.700 2.225 14.256", "Si -5.775 3.336 15.043", "Si -5.775 3.337 17.402", "Si -5.776 3.334 7.995", "Si -3.851 4.445 8.755", "Si -3.851 4.446 11.110", "Si -1.926 5.557 11.898", "Si -1.926 5.559 14.256", "Si -0.001 0.002 15.043", "Si -0.001 0.003 17.402", "Si -7.700 0.000 7.995", "Si -5.776 1.111 8.755", "Si -5.775 1.112 11.111", "Si -3.851 2.224 11.898", "Si -3.851 2.225 14.256", "Si -1.926 3.336 15.043", "Si -1.926 3.337 17.402", "H -1.926 3.334 6.500", "H -3.851 -0.001 6.500", "H -9.625 3.334 6.500", "H -0.001 -0.001 6.500", "H -5.776 3.333 6.500", "H -7.700 -0.001 6.500", "Si -5.775 1.114 18.189", "Si -5.775 1.115 20.547", "Si -3.851 2.227 21.334", "Si -3.851 2.229 23.693", "Si -1.926 3.339 24.480", "Si -1.926 3.341 26.839", "Si -11.547 4.447 27.627", "Si -11.545 4.444 29.986", "Si -9.631 5.577 30.769", "Si -7.700 4.448 18.189", "Si -7.700 4.450 20.547", "Si -5.775 5.560 21.335", "Si -5.775 5.561 23.694", "Si -3.850 0.006 24.477", "Si -3.849 0.007 26.834", "Si -1.927 1.119 27.628", "Si -1.930 1.121 29.988", "Si -0.003 2.219 30.784", "Si -1.926 1.114 18.189", "Si -1.926 1.116 20.547", "Si -0.001 2.226 21.335", "Si -0.001 2.227 23.694", "Si -9.624 3.340 24.477", "Si -9.623 3.341 26.834", "Si -7.702 4.453 27.628", "Si -7.704 4.455 29.988", "Si -5.778 5.553 30.784", "Si -3.851 4.448 18.188", "Si -3.850 4.450 20.547", "Si -1.925 5.560 21.334", "Si -1.925 5.562 23.692", "Si -0.002 0.004 24.483", "Si -0.002 6.673 26.843", "Si -9.625 1.120 27.622", "Si -9.625 1.124 29.979", "Si -7.691 2.227 30.759", "Si -9.625 1.114 18.188", "Si -9.625 1.116 20.547", "Si -7.700 2.227 21.334", "Si -7.699 2.228 23.692", "Si -5.776 3.338 24.483", "Si -5.776 3.339 26.843", "Si -3.851 4.454 27.622", "Si -3.851 4.458 29.979", "Si -1.917 5.561 30.759", "Si -0.001 4.448 18.189", "Si -0.001 4.449 20.547", "Si -9.625 5.561 21.334", "Si -9.625 5.563 23.693", "Si -7.700 0.005 24.480", "Si -7.700 0.007 26.839", "Si -5.773 1.113 27.627", "Si -5.770 1.110 29.986", "Si -3.856 2.243 30.769", "Si -9.635 5.587 33.127", "Si -7.700 0.013 33.917", "Si -7.686 6.671 36.282", "Si -5.719 1.027 37.101", "Si -5.433 0.413 39.387", "Si -0.005 2.212 33.150", "Si -9.611 3.353 33.843", "Si -9.598 3.362 36.170", "Si -7.735 4.469 37.114", "Si -8.080 4.982 39.400", "Si -5.780 5.546 33.150", "Si -3.837 0.019 33.843", "Si -3.824 0.028 36.170", "Si -1.961 1.135 37.114", "Si -2.306 1.648 39.400", "Si -7.686 2.226 33.112", "Si -5.791 3.323 33.984", "Si -5.789 3.310 36.386", "Si -3.845 4.499 36.980", "Si -4.143 4.900 39.253", "Si -1.912 5.560 33.112", "Si -0.016 6.657 33.984", "Si -0.014 6.643 36.386", "Si -9.620 1.165 36.980", "Si -9.918 1.566 39.253", "Si -3.861 2.253 33.127", "Si -1.925 3.347 33.917", "Si -1.911 3.337 36.282", "Si -11.493 4.361 37.101", "Si -11.207 3.747 39.387", "Pd -4.480 2.566 40.236", "Pd -1.830 0.810 43.236", "Pd -0.409 4.994 43.992", "Pd -3.297 6.633 40.865", "Si -4.213 1.601 42.523", "Si -0.886 5.898 41.494", "Si -2.752 5.779 44.770", "Si -2.339 1.685 45.599", "Pd -1.970 4.006 40.276", "Pd -10.531 2.555 43.311", "Pd -9.050 6.651 44.061", "Pd -0.342 1.663 40.860", "Si -1.318 3.245 42.532", "Si -9.581 0.917 41.841", "Si -11.443 0.759 44.762", "Si -11.026 3.394 45.608", "Pd -7.744 0.672 40.276", "Pd -4.756 5.889 43.311", "Pd -3.275 3.317 44.061", "Pd -6.117 4.997 40.860", "Si -7.093 6.579 42.532", "Si -3.806 4.251 41.841", "Si -5.669 4.093 44.762", "Si -5.251 0.060 45.608", "Pd -10.255 5.900 40.236", "Pd -7.604 4.144 43.236", "Pd -6.183 1.660 43.992", "Pd -9.071 3.299 40.865", "Si -9.988 4.935 42.524", "Si -6.660 2.564 41.494", "Si -8.527 2.445 44.770", "Si -8.113 5.019 45.599", "Pd -4.717 2.479 46.387", "Pd -1.850 0.833 49.458", "Pd -0.391 4.988 50.163", "Pd -3.285 6.643 47.084", "Si -4.209 1.606 48.684", "Si -0.909 5.883 47.860", "Si -2.754 5.746 50.933", "Pd -4.707 2.471 52.541", "Pd -3.263 6.639 53.249", "Si -4.197 1.589 54.855", "Si -2.345 1.709 51.794", "Si -0.895 5.871 54.020", "Pd -1.832 4.146 46.391", "Pd -10.503 2.495 49.464", "Pd -9.053 6.657 50.174", "Pd -0.382 1.648 47.083", "Si -1.323 3.267 48.684", "Si -9.568 0.873 47.870", "Si -11.417 0.745 50.932", "Pd -1.819 4.138 52.541", "Pd -0.376 1.638 53.249", "Si -1.310 3.256 54.855", "Si -11.009 3.379 51.796", "Si -9.556 0.870 54.020", "Pd -7.606 0.812 46.391", "Pd -4.729 5.829 49.464", "Pd -3.278 3.323 50.174", "Pd -6.156 4.982 47.083", "Si -7.097 6.600 48.684", "Si -3.794 4.207 47.870", "Si -5.643 4.079 50.932", "Pd -7.594 0.804 52.541", "Pd -6.150 4.972 53.249", "Si -7.085 6.590 54.855", "Si -5.234 0.045 51.796", "Si -3.782 4.204 54.020", "Pd -10.492 5.813 46.387", "Pd -7.624 4.167 49.458", "Pd -6.165 1.654 50.163", "Pd -9.059 3.309 47.084", "Si -9.983 4.940 48.684", "Si -6.683 2.549 47.860", "Si -8.528 2.413 50.933", "Pd -10.481 5.805 52.541", "Pd -9.037 3.305 53.249", "Si -9.972 4.923 54.855", "Si -8.119 5.043 51.794", "Si -6.669 2.537 54.020"], "doped": ["Si -1.926 3.334 7.964", "Si -0.001 4.445 8.724", "Si -0.015 4.462 11.078", "Si -9.640 5.576 11.864", "Si -9.651 5.589 14.221", "Si -7.728 0.035 15.006", "Si -7.739 0.049 17.363", "Si -3.851 0.000 7.964", "Si -1.926 1.111 8.724", "Si -1.939 1.129 11.078", "Si -0.016 2.242 11.865", "Si -0.027 2.256 14.221", "Si -9.653 3.369 15.007", "Si -9.664 3.383 17.364", "Si -9.625 3.334 7.964", "Si -7.700 4.445 8.724", "Si -7.714 4.463 11.078", "Si -5.791 5.576 11.865", "Si -5.802 5.589 14.221", "Si -3.878 0.035 15.007", "Si -3.889 0.049 17.363", "Si -0.001 0.000 7.964", "Si -9.625 1.111 8.723", "Si -9.639 1.129 11.078", "Si -7.715 2.242 11.865", "Si -7.726 2.256 14.221", "Si -5.803 3.369 15.007", "Si -5.814 3.383 17.364", "Si -5.775 3.334 7.964", "Si -3.851 4.445 8.724", "Si -3.864 4.462 11.078", "Si -1.941 5.576 11.865", "Si -1.952 5.589 14.221", "Si -0.029 0.035 15.007", "Si -0.040 0.049 17.364", "Si -7.700 0.000 7.964", "Si -5.775 1.111 8.724", "Si -5.789 1.129 11.078", "Si -3.866 2.242 11.865", "Si -3.877 2.256 14.221", "Si -1.953 3.369 15.007", "Si -1.965 3.383 17.365", "H -1.926 3.334 6.469", "H -3.851 -0.001 6.469", "H -9.625 3.334 6.469", "H -0.001 -0.001 6.469", "H -5.776 3.333 6.469", "H -7.700 -0.001 6.469", "Si -5.816 1.162 18.149", "Si -5.827 1.176 20.505", "Si -3.904 2.290 21.291", "Si -3.915 2.304 23.647", "Si -1.991 3.414 24.432", "Si -2.002 3.426 26.788", "Si -11.628 4.533 27.576", "Si -11.639 4.537 29.933", "Si -9.732 5.676 30.704", "Si -7.741 4.496 18.150", "Si -7.752 4.511 20.508", "Si -5.829 5.625 21.294", "Si -5.839 5.640 23.652", "Si -3.914 0.085 24.436", "Si -3.923 0.100 26.792", "Si -2.001 1.210 27.588", "Si -2.011 1.222 29.950", "Si -0.099 2.327 30.770", "Si -1.966 1.162 18.149", "Si -1.977 1.176 20.506", "Si -0.054 2.288 21.292", "Si -0.065 2.301 23.649", "Si -9.690 3.416 24.431", "Si -9.701 3.430 26.785", "Si -7.781 4.547 27.574", "Si -7.795 4.564 29.929", "Si -5.863 5.673 30.696", "Si -3.891 4.496 18.150", "Si -3.902 4.511 20.508", "Si -1.978 5.623 21.294", "Si -1.988 5.637 23.651", "Si -0.066 0.081 24.442", "Si -0.077 6.761 26.802", "Si -9.706 1.216 27.585", "Si -9.720 1.233 29.945", "Si -7.782 2.343 30.711", "Si -9.665 1.162 18.149", "Si -9.676 1.176 20.506", "Si -7.753 2.289 21.291", "Si -7.763 2.304 23.648", "Si -5.841 3.419 24.434", "Si -5.851 3.435 26.791", "Si -3.924 4.545 27.571", "Si -3.931 4.562 29.925", "Si -2.001 5.661 30.717", "Si -0.041 4.496 18.151", "Si -0.052 4.510 20.508", "Si -9.678 5.624 21.294", "Si -9.689 5.639 23.652", "Si -7.766 0.086 24.440", "Si -7.777 0.103 26.799", "Si -5.848 1.215 27.577", "Si -5.853 1.233 29.934", "Si -3.932 2.353 30.730", "Si -9.755 5.694 33.054", "Si -7.818 0.122 33.792", "Si -7.827 6.795 36.129", "Si -5.879 1.258 36.773", "P -5.734 0.859 38.944", "Si -0.117 2.334 33.152", "Si -9.715 3.476 33.819", "Si -9.705 3.489 36.154", "Si -7.818 4.617 37.034", "Si -8.019 4.990 39.366", "Si -5.871 5.691 33.043", "Si -3.925 0.133 33.780", "Si -3.931 0.146 36.105", "Si -2.083 1.252 37.087", "Si -2.385 1.592 39.411", "Si -7.786 2.361 33.063", "Si -5.873 3.489 33.873", "Si -5.876 3.540 36.243", "Si -3.993 4.681 37.110", "Si -4.555 5.563 39.276", "Si -2.002 5.669 33.072", "Si -0.115 6.767 33.960", "Si -0.127 6.755 36.370", "Si -9.717 1.275 36.923", "Si -9.877 1.557 39.227", "Si -3.938 2.379 33.091", "Si -2.032 3.483 33.952", "Si -2.049 3.496 36.353", "Si -11.587 4.473 37.144", "Si -11.150 3.651 39.393", "Pd -4.505 2.469 40.296", "Pd -1.753 0.755 43.304", "Pd -0.370 4.918 43.981", "Pd -3.071 6.527 40.967", "Si -4.142 1.509 42.502", "Si -0.796 5.786 41.539", "Si -2.721 5.720 44.767", "Si -2.310 1.660 45.590", "Pd -1.874 3.880 40.299", "Pd -10.480 2.493 43.308", "Pd -9.012 6.586 44.048", "Pd -0.332 1.527 40.875", "Si -1.270 3.167 42.512", "Si -9.578 0.860 41.815", "Si -11.383 0.720 44.792", "Si -10.991 3.332 45.620", "Pd -7.750 0.645 40.287", "Pd -4.702 5.796 43.308", "Pd -3.248 3.274 43.997", "Pd -6.187 4.816 40.952", "Si -7.052 6.502 42.529", "Si -3.824 4.243 41.691", "Si -5.621 4.032 44.762", "Si -5.211 0.007 45.610", "Pd -10.218 5.834 40.189", "Pd -7.607 4.058 43.315", "Pd -6.141 1.596 44.003", "Pd -8.981 3.296 40.862", "Si -9.949 4.877 42.513", "Si -6.645 2.469 41.582", "Si -8.508 2.359 44.797", "Si -8.096 4.970 45.617", "Pd -4.667 2.434 46.379", "Pd -1.831 0.809 49.465", "Pd -0.382 4.967 50.163", "Pd -3.244 6.607 47.088", "Si -4.181 1.579 48.688", "Si -0.890 5.842 47.859", "Si -2.746 5.738 50.936", "Pd -4.706 2.471 52.541", "Pd -3.263 6.639 53.249", "Si -4.197 1.589 54.855", "Si -2.340 1.701 51.793", "Si -0.895 5.871 54.020", "Pd -1.805 4.094 46.372", "Pd -10.489 2.470 49.467", "Pd -9.040 6.634 50.178", "Pd -0.367 1.599 47.104", "Si -1.304 3.240 48.686", "Si -9.549 0.829 47.877", "Si -11.407 0.733 50.937", "Pd -1.819 4.138 52.541", "Pd -0.376 1.638 53.249", "Si -1.310 3.256 54.855", "Si -11.003 3.370 51.796", "Si -9.556 0.870 54.020", "Pd -7.576 0.754 46.403", "Pd -4.712 5.810 49.459", "Pd -3.263 3.312 50.171", "Pd -6.134 4.939 47.083", "Si -7.076 6.562 48.695", "Si -3.770 4.180 47.864", "Si -5.630 4.069 50.932", "Pd -7.594 0.804 52.541", "Pd -6.150 4.972 53.249", "Si -7.084 6.590 54.855", "Si -5.228 0.036 51.793", "Si -3.782 4.204 54.020", "Pd -10.464 5.757 46.385", "Pd -7.601 4.134 49.459", "Pd -6.149 1.636 50.160", "Pd -9.026 3.264 47.103", "Si -9.965 4.904 48.695", "Si -6.651 2.513 47.854", "Si -8.517 2.397 50.933", "Pd -10.481 5.805 52.541", "Pd -9.037 3.305 53.249", "Si -9.972 4.923 54.855", "Si -8.112 5.030 51.791", "Si -6.669 2.537 54.020"]}, "notes_on_the_results": {"warnings": ["In r²SCAN a site in the second atomic layer of Si is only 0.10 eV over the interface's lowest and gives a shift of −0.39 eV, so the shift hangs on which is taken.", "In r²SCAN a site in the first atomic layer of Si is only 0.10 eV over the interface's lowest and gives a shift of −0.31 eV, so the shift hangs on which is taken.", "On some of the other sites r²SCAN's Fermi level reaches a band edge, which limits their shifts.", "In r²SCAN a site about halfway to the interior of Si differs from the like site there by −0.12 eV, so that reference depends on its depth or its neighbours."]}, "run_times": ["r²SCAN relaxation in our DFT code, 33 runs (212 to 213 atoms): 254 to 803 s each on 16 vCPUs (AMD EPYC, Intel Xeon).", "search of the dopant's sites with the learned potential PET-MAD (212 atoms): 604 s on 16 vCPUs (Intel Xeon).", "r²SCAN single point in our DFT code, 27 runs (2 to 212 atoms): 3 to 1,990 s each on 16 vCPUs (AMD EPYC).", "HSE06 single point in our DFT code, 6 runs (212 atoms): 368 to 422 s each on 32 vCPUs (AMD EPYC).", "HSE06 single point in our DFT code, 6 runs (212 atoms): 138 to 254 s each on 16 vCPUs (AMD EPYC).", "r²SCAN relaxation in our DFT code, 5 runs (424 atoms): 602 to 650 s each on 32 vCPUs (AMD EPYC).", "r²SCAN single point in our DFT code, 5 runs (424 atoms): 369 to 741 s each on 32 vCPUs (AMD EPYC).", "r²SCAN band edges of a bulk crystal in our DFT code, 2 runs (2 atoms): 5 s each on 16 vCPUs (AMD EPYC).", "HSE06 band edges of a bulk crystal in our DFT code (2 atoms): 7 s on 16 vCPUs (AMD EPYC)."]}